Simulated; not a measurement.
{"guest": "Si", "face": "ZrSi₂(021)", "about": "Si in place of Zr, from the face inwards. That bears on whether it gathers at the face of a growing film of ZrSi2, or is buried in it. The face was cut from the crystal with a = 3.70, b = 14.79, c = 3.67 Å, with Si outermost.", "method": "Plane-wave PAW DFT in VASP 6.6.1, with its usual datasets at 450 eV. rev-vdW-DF2 made the structures, from the proposals of the learned potential PET-MAD. RPBE, BEEF-vdW and r²SCAN+rVV10 are single points on those, with all lengths scaled to each one's own lattice. The face is an ideal one, in a small cell with no other defect, and energies are electronic unless they say otherwise. The slab is Zr16Si32, 12.2 Å thick with its lowest 16 atoms held, in a cell of 0.61 nm² by 25.7 Å. Its k-mesh is 3×3 for structures and 4×5 shifted for energies, which are extrapolated from a Gaussian smearing of 0.2 eV, and have a dipole correction. The slab's runs have no spin, and each state was tested for a magnet from one start in rev-vdW-DF2. Against rev-vdW-DF2's, lengths are +0.7% in RPBE, +0.0% in BEEF-vdW, -0.2% in r²SCAN+rVV10. The guest is counted from solid Si, and the atom that it replaces from solid Zr, which needn't be in equilibrium with this compound.", "search": "One Zr atom was replaced in each of 3 of its planes. At each site, PET-MAD relaxed 32 starts up to 1.5 Å off the site, and DFT the lowest one or two that stayed within 2.4 Å of it and left the other atoms on theirs. Any structure in which whole planes of the film had slid was set aside, even if lower, since these values are for the unfaulted film. The guest may be lower between the atoms, on top of the face, or where a neighbour has filled the site, none of which is sought here, and nor is any barrier.", "known_errors": ["Our check against measurements, mostly quoted ones, had only lone atoms in pure metals, with no halogen and only two on a lattice site. It added the interstitials' zero-point energies. For the deepest H's energy against the enthalpy of solution in the bulk, in 14 cases (H), rev-vdW-DF2 was off by a mean 0.11 eV (24% of their mean size), and by 21% in the changes between them, which met our mark. The first figure is 42% in RPBE, 52% in BEEF-vdW and 23% in r²SCAN+rVV10. For the face's state against the deepest, beside the enthalpy of segregation, in 15 cases (C, S, Si and H), rev-vdW-DF2 was off by a mean 0.29 eV (23% of their mean size), and by 56% in the changes between them, which missed our mark. The first figure is 25% in RPBE, 25% in BEEF-vdW and 30% in r²SCAN+rVV10. Those on a lattice site were off by 0.70 eV (50%) and 0.75 eV (79%), against measurements that we had marked beforehand as weak.", "In random samples, the differences between a case's states and tops moved by a mean 0.01 eV (1% of their mean size) and at most 0.10 eV, in 174 cases, with two more k-points each way in rev-vdW-DF2. Lone atoms' formation energies then moved by a mean 0.01 eV (1% of their mean size) and at most 0.14 eV, in 171 cases. The Bader charges' grid wasn't tested.", "Our DFT code, a second code with its own datasets, differed on the energies between states and tops by a mean 0.02 eV (1% of their mean size) and at most 0.14 eV, in 122 cases, and in r²SCAN+rVV10 by a mean 0.02 eV (1% of their mean size) and at most 0.15 eV, in 122 cases. It didn't repeat the formation energies.", "On lattice sites, a larger slab moved those differences in rev-vdW-DF2 by a mean 0.11 eV (13% of their mean size) and at most 0.53 eV, in 18 cases, and the formation energies by a mean 0.09 eV (5% of their mean size) and at most 0.59 eV, in 20 cases.", "Between the atoms, a larger slab moved those differences in rev-vdW-DF2 by a mean 0.08 eV (4% of their mean size) and at most 0.37 eV, in 9 cases, and the formation energies by a mean 0.05 eV (4% of their mean size) and at most 0.20 eV, in 9 cases.", "With three times the starts, on the same potential, 1 of 119 states and 1 of 15 tops were new or over 0.05 eV lower."], "sites": [{"site_under_the_outermost_atoms_Å": 1.1, "the_guest_lies": "in the site", "formation_energy_eV": {"rev-vdW-DF2": 3.34, "RPBE": 3.29, "BEEF-vdW": 3.37, "r²SCAN+rVV10": 3.7, "range": "0.41 eV, 12% of their mean size", "signs": "agree"}, "energy_over_that_at_4.6_Å_eV": {"rev-vdW-DF2": -1.26, "RPBE": -1.22, "BEEF-vdW": -1.31, "r²SCAN+rVV10": -1.39, "range": "0.17 eV, 13% of their mean size", "signs": "agree"}, "in_rev-vdW-DF2": {"move_off_the_site_Å": 0.79, "height_over_the_clean_face's_outermost_atoms_Å": -1.08, "nearest_neighbours_Å": {"Si": [2.34, 2.4, 2.43, 2.54, 2.55]}, "bader_charge_e": -0.12, "largest_move_of_a_film_atom_Å": 1.0, "it_and_its_neighbours_Å": "Si 0.00 0.00 -1.08; Si -2.18 -0.39 -0.34; Si 2.10 -0.45 -0.03; Si -0.93 -2.06 -1.96; Si -0.31 0.08 -3.61; Si -1.68 1.73 -1.91"}}, {"site_under_the_outermost_atoms_Å": 4.3, "the_guest_lies": "in the site", "formation_energy_eV": {"rev-vdW-DF2": 4.62, "RPBE": 4.53, "BEEF-vdW": 4.69, "r²SCAN+rVV10": 5.12, "range": "0.59 eV, 12% of their mean size", "signs": "agree"}, "energy_over_that_at_4.6_Å_eV": {"rev-vdW-DF2": 0.02, "RPBE": 0.01, "BEEF-vdW": 0.0, "r²SCAN+rVV10": 0.03, "range": "0.03 eV, of values near zero", "signs": "too near zero to tell"}, "in_rev-vdW-DF2": {"move_off_the_site_Å": 0.7, "height_over_the_clean_face's_outermost_atoms_Å": -4.03, "nearest_neighbours_Å": {"Si": [2.37, 2.52, 2.52, 2.62, 2.62]}, "bader_charge_e": 0.06, "largest_move_of_a_film_atom_Å": 0.23, "it_and_its_neighbours_Å": "Si 0.00 0.00 -4.03; Si -2.27 -0.51 -3.58; Si 1.00 -1.62 -2.37; Si 0.22 1.90 -2.38; Si -0.89 -2.11 -5.29; Si -1.69 1.55 -5.29"}}, {"site_under_the_outermost_atoms_Å": 4.6, "the_guest_lies": "in the site", "formation_energy_eV": {"rev-vdW-DF2": 4.6, "RPBE": 4.51, "BEEF-vdW": 4.69, "r²SCAN+rVV10": 5.09, "range": "0.58 eV, 12% of their mean size", "signs": "agree"}, "in_rev-vdW-DF2": {"move_off_the_site_Å": 0.76, "height_over_the_clean_face's_outermost_atoms_Å": -3.96, "nearest_neighbours_Å": {"Si": [2.49, 2.5, 2.53, 2.61, 2.62, 2.66]}, "bader_charge_e": 0.0, "largest_move_of_a_film_atom_Å": 0.35, "it_and_its_neighbours_Å": "Si 0.00 0.00 -3.96; Si 0.72 0.13 -1.58; Si 1.14 2.19 -3.60; Si 1.95 -1.57 -3.64; Si -2.18 1.29 -3.33; Si -1.35 -2.15 -3.33; Si 2.24 0.46 -5.32"}}], "doubts": ["Some of these results are doubtful; see the notes after them."], "notes_on_the_results": {"doubts": ["The state at 4.6 Å isn't the lowest that was found. A structure with one of the film's atoms moved by over 1.5 Å lies 0.65 eV lower, in rev-vdW-DF2 on the structures' mesh, and such structures weren't sought for themselves."]}, "run_times": ["rev-vdW-DF2 single points on a crystal at several volumes in VASP, 3 runs (2 to 6 atoms): 289 to 877 s each on 16 vCPUs (AMD EPYC, Intel Xeon).", "RPBE single points on a crystal at several volumes in VASP, 3 runs (2 to 6 atoms): 23 to 248 s each on 16 vCPUs (AMD EPYC, Intel Xeon).", "BEEF-vdW single points on a crystal at several volumes in VASP, 3 runs (2 to 6 atoms): 356 to 932 s each on 16 vCPUs (AMD EPYC, Intel Xeon).", "r²SCAN+rVV10 single points on a crystal at several volumes in VASP, 3 runs (2 to 6 atoms): 272 to 2,069 s each on 16 vCPUs (AMD EPYC).", "a search with the learned potential PET-MAD, 4 runs (48 atoms): 36 to 79 s each on 16 vCPUs (AMD EPYC).", "rev-vdW-DF2 relaxation of a slab in VASP, with the learned potential PET-MAD choosing the steps, 9 runs (48 atoms): 374 to 1,014 s each on 16 vCPUs (AMD EPYC, Intel Xeon).", "rev-vdW-DF2 single point on a slab in VASP, with Bader's charges by critic2, 6 runs (48 atoms): 402 to 588 s each on 16 vCPUs (AMD EPYC, Intel Xeon).", "RPBE, BEEF-vdW and r²SCAN+rVV10 single points on a slab in VASP, 4 runs (48 atoms): 1,363 to 2,600 s each on 16 vCPUs (AMD EPYC, Intel Xeon).", "rev-vdW-DF2 test for spin in VASP, 4 runs (48 atoms): 837 to 4,131 s each on 16 vCPUs (AMD EPYC)."]}